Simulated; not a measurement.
{"title": "HBr splitting its H–Br bond, from starts over Mg and O, on bare MgO(100)", "sort": "an etchant's dissociation", "process": "chemical etching, by neutral molecules or atoms in a vacuum, with no ions, light or solvent", "equation": "the surface + HBr(g) → Br (on 1 Mg) + H (on 1 O)", "notation": "A star marks an atom that is bound to the rest of the solid, a dot a dangling bond, and (g) one molecule or atom in the gas.", "surface": "bare MgO(100).", "molecules": ["HBr, hydrogen bromide"], "series": [{"series": "A molecule parts over two of the surface's atoms (the proton's relay: none; the surface: bare MgO(100); the atoms to which its halves are drawn: Mg and O)", "what_changes": "the etchant", "here": "HBr"}, {"series": "A molecule parts over two of the surface's atoms (the etchant: HBr; the proton's relay: none; the atoms to which its halves are drawn: a cation and O)", "what_changes": "the surface and its site", "here": "bare MgO(100); Mg and O"}, {"series": "A molecule parts over two of the surface's atoms (the etchant: HBr; the proton's relay: none; the surface: bare MgO(100); the atoms to which its halves are drawn: Mg and O; the earlier steps' gas: HBr)", "what_changes": "the number of earlier steps on that atom", "here": "0"}], "method": {"slab": "The slab was cut from the bulk crystal, with 3 planes, of which the lowest is held. Its back is bare and relaxed. For this record DFT relaxed all but the 32 held atoms of the slab's 96 (Mg₄₈O₄₈), in a periodic cell of 11.87 by 11.87 Å at 90° (1.41 nm²) that is 20 Å high.", "dft": "Plane-wave PAW DFT, with a cutoff of 540 eV (around which the plane waves fade out), the Γ point alone, Gaussian smearing of 0.01 eV and a dipole correction. Each gas is one molecule in a box, at the same cutoff. Structures were converged on r²SCAN+rVV10's own forces, to 0.03 eV/Å unless a doubt says otherwise, by our optimiser, in which a learned potential only chooses the next point. Each energy is then a single point with a search for lower electronic states, magnetic ones included. The values in HSE06-D3(BJ), rev-vdW-DF2, RPBE and ωB97M-V are such single points on r²SCAN+rVV10's structures, and not those methods' own minima or saddles. RPBE has no dispersion term, so can put a state that dispersion binds, as it does a large adsorbed molecule, far too high.", "search": "Paths were searched with the potential PET-MAD (PET-MAD-S 1.6, learned from r²SCAN without spin), with D3(BJ) added. From 4 choices of reacting atoms it relaxed 80 poses with the bonds half made, tried to climb from 4 of them to saddles, and drove the bonds from 10 other starts, and found 10 paths, repeats included. One of the lowest paths was then tried in DFT. A lower path, or another reaction altogether, may exist. Any barrier between the gas and the path's start wasn't searched for in DFT. Beside those counts, a second search from 24 new starts, with another learned potential, offered DFT no further path.", "zero_point_terms": "They are harmonic, from the vibrations of 12 atoms at and around the reacting bonds, with all the others held."}, "known_errors": ["This sort of step hasn't been checked against measurements. Where 17 saddles from the same search were set against experiments, mostly for small molecules on silicon and metals, r²SCAN+rVV10's energy from the gas was off by 0.38 eV on average (70% of their mean size), and too low in 16.", "In a random 44 steps with a whole barrier, a harder search from another seed moved that by a mean 0.04 eV (3%), and lowered no highest saddle by over 0.05 eV, but in two it found only a barrier 0.3 or 0.5 eV (5 or 48%) higher. Of eight with a partial or stray path, it lowered one by 1.05 eV (75% of those barriers' mean). Of 11 with no barrier, it gave a saddle in one. ", "Energies are electronic ones, extrapolated to no smearing, with no zero-point, thermal or entropy terms and no spin–orbit coupling. They hold for this slab and coverage, and the slab's size wasn't varied for this case."], "reacting_bonds": {"mechanism_searched": "The molecule's Br is drawn towards Mg, but may end elsewhere. Its H is drawn towards O, but may end elsewhere.", "site_and_mechanism": "over two bonded atoms", "bonds_to_break": ["Br97–H98"], "pairs_that_the_search_drew_together": ["Mg65–Br97", "O81–H98"]}, "outcome": "No barrier was found along this path. DFT followed it downhill to the reacted state. It starts 0.20 eV below the reactants apart, with the gas's nearest atom 2.8 Å from one of the surface's.", "values": [{"quantity": "barrier from the path's start to its end", "definition": "No saddle was found, in r²SCAN+rVV10. The other methods didn't test that.", "eV": {"r²SCAN+rVV10": 0.0}}, {"quantity": "reaction energy", "definition": "The energy of the path's end less that of the reactants apart. It's negative where the step releases energy. The product is the minimum in which this path ends, and may not be the lowest.", "eV": {"r²SCAN+rVV10": -1.51, "HSE06-D3(BJ)": -1.68, "rev-vdW-DF2": -1.27, "RPBE": -0.92, "ωB97M-V": -1.45}, "agreement": "The slab's 4 methods with dispersion agree on the sign, and span 0.41 eV, or 27% of r²SCAN+rVV10's value. RPBE, without dispersion, has the same sign as r²SCAN+rVV10.", "zero_point_term_to_add_eV": {"r²SCAN+rVV10": 0.14}}], "notes": ["A separate search over sites and conformers found no product of this equation alone that lies more than 0.05 eV below this path's."], "states": {"about": "All of these are r²SCAN+rVV10's, unless a key names another method. An atom's number is its place in the cell, and a bonded neighbour is any atom within about 1.3 times the sum of the covalent radii, which at a saddle can be a mere contact. Energies count from the surface before the step, with any arriving gas far away. Stiff vibrations are the harmonic ones above 1300 cm⁻¹, of the atoms around the reacting bonds alone. A slab's gap and edges are those of the whole thin slab at its k-points, surface states and underside included, so they aren't the material's own. Where a molecule has no bound empty level, its LUMO is a state of its box. The dipole is the whole cell's, and is positive where its positive end is on top.", "in_order": [{"state": "the surface before the step", "is": "a minimum", "bonded_neighbours_Å": {"Mg65": "O49 2.08, O81 2.10, O84 2.10, O96 2.10, O93 2.10", "O81": "Mg65 2.10, Mg66 2.10, Mg69 2.10, Mg70 2.10, Mg33 2.12"}, "bader_charges_e": {"Mg65": 1.74, "O81": -1.74}, "gap_eV": {"r²SCAN+rVV10": 4.09, "HSE06-D3(BJ)": 4.89}, "band_edges_from_the_vacuum_eV": {"r²SCAN+rVV10": {"highest_filled": -5.45, "lowest_empty": -1.36}, "HSE06-D3(BJ)": {"highest_filled": -6.1, "lowest_empty": -1.22}}, "dipole_e_Å": 0.0}, {"state": "the arriving gas", "is": "a molecule of HBr", "lengths_Å": {"Br97–H98": 1.42}, "stiff_vibrations_per_cm": [2637], "bonded_neighbours_Å": {"Br97": "H98 1.42", "H98": "Br97 1.42"}, "bader_charges_e": {"Br97": -0.13, "H98": 0.13}, "homo_lumo_gap_eV": {"r²SCAN+rVV10": 6.8, "HSE06-D3(BJ)": 7.31}}, {"state": "the path's start", "is": "no minimum, but the point from which DFT's free relaxation began, as the potential's search placed it", "energy_eV": -0.2, "lengths_Å": {"Br97–H98": 1.43, "Mg65–Br97": 4.31, "O81–H98": 2.75}}, {"state": "the path's end", "is": "a minimum", "energy_eV": -1.51, "lengths_Å": {"Br97–H98": 2.06, "Mg65–Br97": 2.68, "O81–H98": 1.01}, "stiff_vibrations_per_cm": [2937], "bonded_neighbours_Å": {"Mg65": "O96 2.01, O93 2.12, O84 2.12, O49 2.23, O81 2.33, Br97 2.68", "O81": "H98 1.01, Mg70 2.10, Mg69 2.20, Mg66 2.20, Mg33 2.24, Mg65 2.33", "Br97": "Mg65 2.68", "H98": "O81 1.01"}, "bader_charges_e": {"Mg65": 1.74, "O81": -1.57, "Br97": -0.81, "H98": 0.56, "sum over the atoms from the gas": -0.25}, "gap_eV": {"r²SCAN+rVV10": 3.91, "HSE06-D3(BJ)": 4.52}, "dipole_e_Å": -0.77}]}, "structures": {"about": "Positions in Å of the reacting groups and the atoms that hold them, with the vacuum along +z. The minima and saddles are r²SCAN+rVV10's. The slab is periodic in its plane, so two bonded atoms may be printed a cell apart.", "the path's start": "Mg33 13.33 13.34 8.13; O49 11.85 11.86 8.13; Mg65 11.84 11.85 10.21; Mg66 11.84 14.83 10.21; Mg69 14.82 11.85 10.21; Mg70 14.82 14.83 10.21; O81 13.33 13.34 10.30; O84 13.33 10.38 10.24; O93 10.36 13.34 10.24; O96 10.36 10.37 10.24; Br97 12.73 12.66 14.35; H98 13.08 13.06 13.02", "the path's end": "Mg33 13.32 13.33 8.08; O49 11.86 11.87 8.15; Mg65 11.75 11.76 10.37; Mg66 11.78 14.89 10.21; Mg69 14.87 11.79 10.21; Mg70 14.89 14.90 10.20; O81 13.40 13.41 10.32; O84 13.34 10.37 10.20; O93 10.36 13.35 10.20; O96 10.33 10.34 10.22; Br97 12.32 12.35 12.92; H98 13.21 13.23 11.29"}, "run_times": ["search for the step's paths with the learned potential PET-MAD and D3(BJ) (98 atoms): 229 s on 16 vCPUs (AMD EPYC).", "starts for a second search with the learned potential PET-MAD and D3(BJ) (98 atoms): 187 s on 8 vCPUs (AMD EPYC).", "searches for saddles and their ends with a learned potential, and not DFT (98 atoms): 5 s on one shared H100.", "r²SCAN+rVV10 relaxation, with the learned potential PET-MAD choosing the steps, 3 runs (96 to 98 atoms): 39 to 97 s each on 16 vCPUs (Intel Xeon, Intel Xeon 6975P-C).", "r²SCAN+rVV10 single point, with a search for lower electronic states, 5 runs (96 to 98 atoms): 42 to 116 s each on 16 vCPUs (AMD EPYC, Intel Xeon).", "r²SCAN+rVV10 relaxation of a molecule in the DFT code, with the learned potential PET-MAD choosing the steps (2 atoms): 13 s on 8 vCPUs (AMD EPYC).", "r²SCAN+rVV10 single point of a molecule in the DFT code, with a search for lower electronic states (2 atoms): 16 s on 8 vCPUs (AMD EPYC).", "r²SCAN+rVV10 search for saddles and their ends in the DFT code, with the learned potential PET-MAD choosing the steps (98 atoms): 104 s on 16 vCPUs (AMD EPYC).", "search for the lowest product with the learned potential PET-MAD and D3(BJ) (98 atoms): 236 s on 16 vCPUs (AMD EPYC).", "rev-vdW-DF2 single point of a molecule in the DFT code, with a search for lower electronic states (2 atoms): 11 s on 8 vCPUs (AMD EPYC).", "RPBE single point of a molecule in the DFT code, with a search for lower electronic states (2 atoms): 6 s on 8 vCPUs (AMD EPYC).", "HSE06-D3(BJ) single point of a molecule in the DFT code, with a search for lower electronic states (2 atoms): 13 s on 8 vCPUs (AMD EPYC).", "ωB97M-V single point of a molecule in the DFT code, with a search for lower electronic states (2 atoms): 33 s on 8 vCPUs (AMD EPYC).", "rev-vdW-DF2 single point, with a search for lower electronic states, 2 runs (96 to 98 atoms): 42 to 68 s each on 16 vCPUs (Intel Xeon).", "RPBE single point, with a search for lower electronic states, 2 runs (96 to 98 atoms): 31 to 62 s each on 16 vCPUs (Intel Xeon).", "HSE06-D3(BJ) single point, with a search for lower electronic states, 2 runs (96 to 98 atoms): 134 to 367 s each on 16 vCPUs (AMD EPYC, AMD EPYC 9755).", "ωB97M-V single point, with a search for lower electronic states, 2 runs (96 to 98 atoms): 430 to 488 s each on 16 vCPUs (AMD EPYC).", "r²SCAN+rVV10 force constants by finite differences in the DFT code, 2 runs (96 to 98 atoms): 351 to 406 s each on 16 vCPUs (AMD EPYC).", "r²SCAN+rVV10 force constants by finite differences in the DFT code (2 atoms): 20 s on 8 vCPUs (AMD EPYC)."]}